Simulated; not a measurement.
{"formula": "LuAc2SbO7", "space_group": "Imma", "property": "spin–orbit splittings at the band edges", "method": {"name": "r²SCAN with spin–orbit coupling", "program": "dft", "known_error": "In our tests on 11 semiconductors with no atom heavier than tellurium, r²SCAN's split-off energies were typically 5% under the measured ones (in Carrier and Wei, arXiv:cond-mat/0403409), while its gaps are usually too narrow, and its spin splittings have had only one test against measurement (Sakano et al., arXiv:1205.3005)."}, "notes": ["The bands, and so the gap, were made self-consistent with spin–orbit coupling, with no atom moved.", "The crystal has an inversion, which with time reversal keeps every level twofold, so no band's spins are split.", "r²SCAN puts lutetium's filled 4f level too high, so it may form the valence top here or mix into it, where a real crystal's doesn't.", "Coordinates of k are in the reciprocal axes of the conventional cell.", "The remaining notes are on the crystal's structure and ground state.", "The gap in r²SCAN is typically 20 to 30% too narrow, by our tests.", "With spin–orbit coupling a gap in r²SCAN is usually too narrow, so it needn't be nearer the real one than the gap without."], "values": {"r²SCAN_gap_without_the_coupling_eV": 2.86, "r²SCAN_gap_with_the_coupling_eV": 2.76, "valence_top_at": "zone-boundary point k = (0, 0, 1)", "conduction_bottom_at": "Γ", "valence_spin_splitting_meV": 0, "valence_spin_splitting_coefficient_α_eV_Å": 0, "conduction_spin_splitting_meV": 0, "conduction_spin_splitting_coefficient_α_eV_Å": 0}, "structure": {"cell": {"a": 7.771, "b": 7.819, "c": 11.013}, "sites": [["Lu", "4c", 0.25, 0.25, 0.25], ["Ac", "4a", 0, 0, 0], ["Ac", "4d", 0.25, 0.25, 0.75], ["Sb", "4b", 0, 0, 0.5], ["O", "4e", 0, 0.25, 0.1542], ["O", "4e", 0, 0.25, 0.5605], ["O", "4e", 0, 0.25, 0.8723], ["O", "16j", 0.1868, 0.0338, 0.378]], "relaxed_in": "r²SCAN", "starting_structure": "a guess, made by putting other elements into another crystal's structure, and relaxing or resizing it with learned potentials"}, "ground_state": {"method": "r²SCAN", "program": "dft", "energy_above_hull_meV_per_atom": 0, "magnetic_order": "none"}, "notes_on_the_results": {"notes": ["Without the coupling, neither edge is a threefold level that lies clear of the other bands, so no split-off energy is given."]}, "run_times": {"this_property": ["r²SCAN+SOC single point with band energies (22 atoms, 3×3×3 k-mesh, with a search for the band edges over many further k-points): 14 min on 16 vCPUs (Intel Xeon)."]}}